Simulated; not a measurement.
{"formula": "Li3HfV2Se6", "space_group": "C2/m", "property": "magnetic ground state among collinear orders", "method": {"name": "r²SCAN", "program": "dft", "known_error": "On insulators without a U in our tests, it told rightly whether a magnet has a net moment or is an antiferromagnet in 124 of 135, missed measured ordered moments by 0.4 μB on average, and gave an order to 9 of 22 that really have none. Its competing phases and elements may have used any of our builds. Put on one zero, their energies agreed within 0.13 meV per atom in nine of ten, but about one magnetic run in fifty ended in another state."}, "notes": ["The moments are spins alone, and a site's is that within a sphere whose radius is about 0.4 of its atom's shortest bond.", "A label such as Se2 counts that element's sites, in the structure's order.", "The values with spin–orbit coupling rest on a further run, with no atom moved and the spins started along c. All the others leave it out."], "caution": "Some of these results are doubtful; see the notes after them.", "structure": {"cell": {"a": 6.429, "b": 11.274, "c": 6.772, "beta": 108.53}, "sites": [["Li", "2a", 0, 0, 0], ["Li", "4g", 0, 0.3382, 0], ["Hf", "2d", 0, 0.5, 0.5], ["V", "4h", 0, 0.1729, 0.5], ["Se", "4i", 0.2366, 0, 0.7319], ["Se", "8j", 0.2499, 0.3318, 0.7391]], "relaxed_in": "r²SCAN", "starting_structure": "a calculated one from the Alexandria database"}, "values": {"magnetic_order": "antiferromagnetic", "kind_of_order_is_decided_in_this_method": true, "net_moment_μB_per_formula_unit": 0.0, "site_moments_μB": {"V": [2.13, -2.13], "Se2": [0.04, -0.04, 0.0]}, "with_spin_orbit": {"sizes_of_spin_moments_μB": {"V": 2.13}}, "without_it_on_the_same_k_points": {"sizes_of_spin_moments_μB": {"V": 2.13}}, "list_of_orders_from_another_structure_or_filling": [{"order": "the ground state's order (spins opposed in half of the V–V pairs at 3.74 Å, none at 3.78 Å, 1/4 at 6.73 Å and all at 7.49 Å)", "energy_meV_per_magnetic_atom": -2.4}, {"order": "spins opposed in half of the V–V pairs at 3.74 Å, none at 3.78 Å, 3/4 at 6.73 Å and all at 7.49 Å", "energy_meV_per_magnetic_atom": -1.3}, {"order": "parallel spins", "energy_meV_per_magnetic_atom": 0}, {"order": "spins opposed in half of the V–V pairs at 3.74 Å, none at 3.78 Å, 1/4 at 6.73 Å and none at 7.49 Å", "energy_meV_per_magnetic_atom": 3.2}, {"order": "spins opposed in all of the V–V pairs at 3.74 Å, none at 3.78 Å, half at 6.73 Å and none at 7.49 Å", "energy_meV_per_magnetic_atom": 17.5}]}, "ground_state": {"method": "r²SCAN", "program": "dft", "energy_above_hull_meV_per_atom": 1}, "notes_on_the_results": {"notes": ["By their coarse meshes of k-points, the list's energies can be several meV off.", "The runs in the list of orders had another structure, spin state or filling of the orbitals than the ground state, so their energies don't measure the coupling of its spins.", "Spins are opposed in half of the V–V pairs at 3.65 Å and in none at 3.90 Å. The spins form (110) layers 1.9 to 3.5 Å apart, two up and two down.", "This is the lowest state found from 15 collinear starts. The list's distances and energies, per V, are from rougher runs with fewer k-points, on the structure to which parallel spins first relaxed. With the two compared states relaxed and with the full k-points, this state lies 7.6 meV per V below parallel spins. The list leaves out further states, from +3.9 up.", "Parallel spins gain 36 meV per V by a distortion that changes the crystal's symmetry, to which an opposed order led, and the comparison allows for that.", "In its magnetic order, a distortion strains the crystal by up to 0.7% and shifts atoms by up to 0.10 Å, which is averaged out in the structure that is given. Before that averaging, V has 6 Se at 2.56 to 2.67 Å.", "Without a U, the gap in r²SCAN of a compound with moments on an open d shell can be several times too narrow."]}}